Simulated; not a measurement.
{"material": "amorphous Hf₀.₇Sm₀.₃O₁.₈₅ on GaN", "family": "amorphous insulators on GaN and silicon carbide", "design": {"channel": "GaN", "host": "Hf", "guest": "Sm", "share": 0.3, "nitrogen": 0}, "what": "one cell of amorphous Hf₀.₇Sm₀.₃O₁.₈₅", "formula": "Hf24Sm10O63", "method": "Quenched from the melt with the learned potential PET-MAD, which also gave the vibrations, and relaxed with its cell in r²SCAN (our DFT code). The gap with vibrations is from one snapshot, so its difference from the gap at rest is noisy. A gap is at Γ. It passes over one filled level for every 20 anions, and up to as many empty ones that are spread over fewer than ten atoms. The optical permittivity is from r²SCAN in VASP.", "check_against_measurements": {"summary": "Barriers for holes were compared with 18 photoemission values from three groups, mostly of simple oxides on GaN. A change of insulator within one group's values was 0.63 eV off, against 1.03 eV for predicting no change, but among the metal oxides alone it was hardly better than predicting no change. Barriers for electrons failed the same check (1.6 eV off, no better than no change), and oxynitrides, the interface's own dipole and the other properties are unchecked.", "properties": {"barrier for holes": {"bar": "missed, with an error in a change of 0.63 eV, where 0.5 was allowed and predicting no change gives 1.03", "least_change_taken_as_resolved": "0.65 eV"}}, "failed": {"barrier for electrons": "an error in a change of 1.63 eV, against a bar of 0.50 and 1.60 for predicting no change"}}, "known_limit": "Against 12 measured cases on GaN and SiC, ten of this method's conduction edges were within about 0.8 eV, as often high as low. MgO's was about 3 eV too low, and that of an oxide of Al and Ti 1.5 eV too high. So a change in the barrier for electrons between insulators was no better than predicting none. Where our DFT code holds a lanthanide's 4f shell in the core, it uses pslibrary's PAW files with an added f projector. That projector was set by agreement with VASP, so a repeat in VASP isn't wholly independent.", "caveats": ["The learned potential treated Sm as Y. DFT has Sm with its 4f shell in the core, so the edges leave out any 4f levels.", "By our own rule, a cell is partly crystallised if its cations' strongest Bragg peak is over half a perfect crystal's. Glassy ones have 0.15 to 0.4 of it, and some lie between.", "The hybrid's gaps of these glasses can miss those of real films by about 2 eV either way. Silica's is 9.9 eV against a measured 8.9 (Afanas'ev and Stesmans, 2000), and MgO's barriers on GaN are 2.3 eV for holes and 0.1 for electrons, against a measured 1.2 and 2.8 (Supardan and colleagues, 2019)."], "quench_ps": 14.1, "partly_crystallised": false, "density_g_cm3": 8.105, "optical_permittivity_zz": 3.883, "gap_ev": {"r2scan": 4.4, "hse06": 5.432, "dielectric_dependent_pbe0": 6.257, "dielectric_dependent_pbe0_with_vibrations": 6.131}, "cations": {"Hf": {"anions_around": 5.958, "median_bond_angstrom": 2.081}, "Sm": {"anions_around": 6.8, "median_bond_angstrom": 2.374}}, "largest_force_left_ev_angstrom": 0.059, "structure_from_learned_potential": {"lattice_angstrom": [[11.107, 0.0, 0.0], [0.0, 11.107, 0.0], [0.0, 0.0, 11.107]], "sites_fractional": [["O", 0.8045, 0.1156, 0.5412], ["Hf", 0.8778, 0.0661, 0.3851], ["Hf", 0.1035, 0.5778, 0.9401], ["Hf", 0.3324, 0.4204, 0.4897], ["O", 0.2876, 0.5911, 0.8731], ["O", 0.7342, 0.0516, 0.7494], ["O", 0.679, 0.5721, 0.5498], ["Hf", 0.7585, 0.7323, 0.4851], ["O", 0.2653, 0.5488, 0.2327], ["Sm", 0.3704, 0.6791, 0.037], ["O", 0.4147, 0.7718, 0.2076], ["O", 0.7802, 0.1137, 0.981], ["Hf", 0.6527, 0.3899, 0.6229], ["O", 0.6229, 0.7049, 0.3597], ["O", 0.023, 0.4849, 0.2919], ["O", 0.5579, 0.2376, 0.7002], ["O", 0.408, 0.7942, 0.4579], ["Sm", 0.1413, 0.1958, 0.5283], ["O", 0.8534, 0.6012, 0.7309], ["O", 0.6963, 0.3365, 0.4649], ["O", 0.7208, 0.8587, 0.1335], ["Hf", 0.9164, 0.7723, 0.7362], ["O", 0.3243, 0.2735, 0.1942], ["Hf", 0.7348, 0.5909, 0.8939], ["O", 0.7847, 0.5099, 0.2824], ["Sm", 0.6003, 0.5299, 0.243], ["Hf", 0.1021, 0.889, 0.4777], ["O", 0.4888, 0.9827, 0.6779], ["O", 0.0973, 0.5072, 0.7693], ["Sm", 0.5406, 0.8297, 0.7988], ["O", 0.7607, 0.1106, 0.2589], ["O", 0.2643, 0.3378, 0.6329], ["O", 0.2256, 0.5807, 0.5049], ["O", 0.018, 0.024, 0.5683], ["Sm", 0.4449, 0.3325, 0.0394], ["Hf", 0.9066, 0.0932, 0.6932], ["O", 0.9371, 0.9171, 0.0771], ["O", 0.9646, 0.4694, 0.531], ["O", 0.174, 0.7141, 0.0426], ["Hf", 0.3954, 0.007, 0.0067], ["O", 0.832, 0.857, 0.6048], ["O", 0.9852, 0.9315, 0.3312], ["O", 0.225, 0.0222, 0.019], ["Hf", 0.5127, 0.6524, 0.5356], ["Hf", 0.7877, 0.9329, 0.9722], ["Hf", 0.7332, 0.2221, 0.1226], ["Hf", 0.8783, 0.8194, 0.2242], ["O", 0.0104, 0.2433, 0.6861], ["O", 0.4308, 0.1454, 0.8922], ["Hf", 0.3799, 0.2347, 0.7298], ["O", 0.7627, 0.7789, 0.8635], ["O", 0.9864, 0.2048, 0.3871], ["O", 0.1492, 0.7505, 0.3595], ["O", 0.0974, 0.4448, 0.0658], ["O", 0.5452, 0.6599, 0.9044], ["Sm", 0.2091, 0.6759, 0.6902], ["Hf", 0.453, 0.5342, 0.8013], ["O", 0.7962, 0.3353, 0.7162], ["O", 0.5957, 0.9754, 0.934], ["O", 0.4704, 0.4743, 0.6198], ["O", 0.2303, 0.8578, 0.6096], ["O", 0.6239, 0.2765, 0.9795], ["O", 0.9397, 0.951, 0.8267], ["Hf", 0.3612, 0.9673, 0.5472], ["Sm", 0.5695, 0.8887, 0.2765], ["Hf", 0.3178, 0.6905, 0.3347], ["O", 0.4402, 0.5532, 0.393], ["O", 0.501, 0.032, 0.4182], ["O", 0.4298, 0.277, 0.4449], ["O", 0.7195, 0.5445, 0.0664], ["O", 0.3854, 0.849, 0.9277], ["O", 0.9139, 0.5329, 0.941], ["O", 0.2861, 0.1065, 0.6452], ["O", 0.8672, 0.3242, 0.1589], ["O", 0.0351, 0.7263, 0.5844], ["O", 0.5765, 0.2899, 0.2138], ["Hf", 0.4557, 0.1855, 0.2977], ["Hf", 0.0495, 0.6032, 0.4324], ["Hf", 0.8934, 0.5088, 0.1312], ["Sm", 0.1012, 0.8847, 0.9745], ["O", 0.744, 0.9032, 0.3894], ["O", 0.614, 0.7946, 0.5982], ["O", 0.4678, 0.5108, 0.0915], ["O", 0.2237, 0.0168, 0.4309], ["O", 0.4723, 0.0441, 0.169], ["O", 0.9039, 0.7053, 0.3821], ["Hf", 0.18, 0.4007, 0.2225], ["Hf", 0.6234, 0.1434, 0.8579], ["O", 0.4179, 0.6853, 0.6925], ["Hf", 0.9497, 0.4306, 0.7041], ["O", 0.1951, 0.346, 0.3979], ["Sm", 0.8659, 0.3648, 0.3822], ["Sm", 0.6535, 0.9937, 0.5667], ["O", 0.0728, 0.7415, 0.8309], ["O", 0.6299, 0.4814, 0.7975], ["O", 0.9401, 0.6816, 0.1398], ["O", 0.3875, 0.3724, 0.8526]]}, "structure_after_r2scan": {"lattice_angstrom": [[11.363, -0.101, 0.058], [-0.101, 11.063, 0.215], [0.058, 0.215, 11.08]], "sites_fractional": [["O", 0.8151, 0.1301, 0.5308], ["Hf", 0.8916, 0.0663, 0.3813], ["Hf", 0.102, 0.5707, 0.9383], ["Hf", 0.3318, 0.4237, 0.4935], ["O", 0.2884, 0.5782, 0.8722], ["O", 0.7362, 0.0543, 0.7479], ["O", 0.6775, 0.5829, 0.5619], ["Hf", 0.7611, 0.7409, 0.4898], ["O", 0.2659, 0.5531, 0.2304], ["Sm", 0.3689, 0.6656, 0.0432], ["O", 0.4073, 0.7801, 0.2054], ["O", 0.7796, 0.1153, 0.9819], ["Hf", 0.6467, 0.3992, 0.6213], ["O", 0.6244, 0.704, 0.3661], ["O", 0.0227, 0.4877, 0.2938], ["O", 0.5614, 0.2369, 0.6957], ["O", 0.4077, 0.798, 0.454], ["Sm", 0.1444, 0.1973, 0.5311], ["O", 0.8549, 0.5981, 0.7319], ["O", 0.6693, 0.3635, 0.4511], ["O", 0.7228, 0.8589, 0.1324], ["Hf", 0.9197, 0.7684, 0.7372], ["O", 0.3134, 0.274, 0.2053], ["Hf", 0.7323, 0.5861, 0.8976], ["O", 0.793, 0.5165, 0.2893], ["Sm", 0.603, 0.5046, 0.2625], ["Hf", 0.1066, 0.8909, 0.4714], ["O", 0.4866, 0.9884, 0.6739], ["O", 0.0927, 0.5002, 0.7698], ["Sm", 0.5502, 0.8294, 0.7975], ["O", 0.767, 0.1122, 0.2647], ["O", 0.2688, 0.3367, 0.6396], ["O", 0.2231, 0.5821, 0.499], ["O", 0.0154, 0.0202, 0.5579], ["Sm", 0.4396, 0.3187, 0.0409], ["Hf", 0.9061, 0.0836, 0.6872], ["O", 0.9338, 0.9263, 0.0767], ["O", 0.9656, 0.4708, 0.5331], ["O", 0.1708, 0.7034, 0.0387], ["Hf", 0.399, 0.9971, 0.0069], ["O", 0.8335, 0.8608, 0.6097], ["O", 0.9911, 0.9315, 0.3257], ["O", 0.2339, 0.0186, 0.0162], ["Hf", 0.5157, 0.6601, 0.5316], ["Hf", 0.7898, 0.9341, 0.9704], ["Hf", 0.7301, 0.2199, 0.1243], ["Hf", 0.8762, 0.8237, 0.225], ["O", 0.0022, 0.237, 0.6881], ["O", 0.4373, 0.1361, 0.8879], ["Hf", 0.3864, 0.2276, 0.7271], ["O", 0.7659, 0.7745, 0.8669], ["O", 0.9967, 0.2066, 0.3712], ["O", 0.1509, 0.7548, 0.3566], ["O", 0.0937, 0.4415, 0.0709], ["O", 0.5479, 0.6505, 0.9063], ["Sm", 0.2123, 0.67, 0.6879], ["Hf", 0.4557, 0.5316, 0.8015], ["O", 0.792, 0.3404, 0.6986], ["O", 0.6007, 0.9748, 0.9374], ["O", 0.4703, 0.4768, 0.6197], ["O", 0.2299, 0.8584, 0.605], ["O", 0.6224, 0.2715, 0.9805], ["O", 0.9391, 0.9468, 0.8247], ["Hf", 0.3605, 0.969, 0.5478], ["Sm", 0.5688, 0.8875, 0.275], ["Hf", 0.3152, 0.6924, 0.3371], ["O", 0.4369, 0.559, 0.3967], ["O", 0.4971, 0.0353, 0.4151], ["O", 0.4152, 0.2737, 0.4483], ["O", 0.7218, 0.5378, 0.0703], ["O", 0.3915, 0.8429, 0.9261], ["O", 0.9148, 0.5386, 0.9458], ["O", 0.287, 0.102, 0.6486], ["O", 0.8554, 0.3285, 0.1617], ["O", 0.0348, 0.7301, 0.5813], ["O", 0.5739, 0.2791, 0.2195], ["Hf", 0.4431, 0.1824, 0.3013], ["Hf", 0.0462, 0.607, 0.4287], ["Hf", 0.8934, 0.5135, 0.136], ["Sm", 0.0999, 0.8821, 0.9767], ["O", 0.7522, 0.9036, 0.3856], ["O", 0.6134, 0.8076, 0.5876], ["O", 0.4709, 0.4973, 0.1001], ["O", 0.2293, 0.0234, 0.4281], ["O", 0.4677, 0.0531, 0.1652], ["O", 0.903, 0.7074, 0.3863], ["Hf", 0.1771, 0.4032, 0.228], ["Hf", 0.6272, 0.1442, 0.8583], ["O", 0.4243, 0.6861, 0.6922], ["Hf", 0.946, 0.4294, 0.705], ["O", 0.1927, 0.3589, 0.4054], ["Sm", 0.8597, 0.358, 0.3929], ["Sm", 0.6509, 0.0126, 0.5564], ["O", 0.0725, 0.738, 0.8282], ["O", 0.6298, 0.4775, 0.7983], ["O", 0.9383, 0.6895, 0.1422], ["O", 0.3934, 0.3641, 0.8472]]}, "run_times": ["r²SCAN and HSE06 on the channel's crystal in our DFT code (4 atoms): 11 s on 16 vCPUs (Intel Xeon).", "melt, quench and vibrations of the glass with PET-MAD, 6 runs (97 atoms): 1,700 to 1,896 s each on 4 vCPUs (AMD EPYC).", "r²SCAN relaxation of the glass in our DFT code, 6 runs (97 atoms): 146 to 876 s each on 16 vCPUs (AMD EPYC, Intel Xeon).", "levels of the glass in our DFT code, once with HSE06 and twice with dielectric-dependent PBE0, 6 runs (97 atoms): 410 to 712 s each on 16 vCPUs (AMD EPYC, Intel Xeon).", "melt and quench of the insulator on the channel with PET-MAD, 10 runs (274 atoms): 777 to 2,277 s each on 16 vCPUs (AMD EPYC, Intel Xeon).", "r²SCAN relaxation of the stack in our DFT code, 10 runs (364 atoms): 471 to 850 s each on 16 vCPUs (AMD EPYC, Intel Xeon)."]}